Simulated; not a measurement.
{"formula": "Sr3GaSb", "space_group": "C2/m", "property": "Mössbauer parameters", "of": {"nucleus": "121Sb"}, "method": {"name": "r²SCAN+rVV10", "program": "dft", "known_error": "In our tests its isomer shifts missed 16 measured ones by 0.5 mm/s on average, and its quadrupole couplings missed 83 measured ones of various elements, three of them Sb's, by 10% in the median."}, "notes": ["The parameters are for atoms at rest. Velocities are for the γ ray of 37.13 keV. The coupling is eQVzz, for the ground level's tabulated quadrupole moment Q of −543 mb (Stone, IAEA, INDC(NDS)-0833, 2021).", "The isomer shift is against InSb, from the density at the nucleus by a straight line that is fitted to the measured shifts of 16 sites. In our tests that line put InSb itself at +0.47 mm/s, and not at zero. How well it ranks similar crystals hasn't been tested.", "Spin–orbit coupling is left out, which can move the gradients at and beside Sb. In our tests it moved some heavy elements' by next to nothing, and Bi's in Bi₂Se₃ by over half."], "values": {"sites": {"Sb": {"isomer_shift_mm_per_s": 1.22, "quadrupole_coupling_mm_per_s": -3.06, "Vzz_1e21_V_per_m2": 6.98, "asymmetry": 0.39, "Vzz_axis": "towards a neighbouring Sr"}}}, "structure": {"cell": {"a": 17.31, "b": 4.504, "c": 9.279, "beta": 94.98}, "sites": [["Sr", "4i", 0.0498, 0, 0.1716], ["Sr", "4i", 0.2408, 0, 0.8157], ["Sr", "4i", 0.3931, 0, 0.4322], ["Ga", "4i", 0.2124, 0, 0.4376], ["Sb", "4i", 0.3913, 0, 0.0755]], "relaxed_in": "r²SCAN+rVV10", "starting_structure": "a calculated one from the Alexandria database"}, "ground_state": {"method": "r²SCAN+rVV10", "program": "dft", "energy_above_hull_meV_per_atom": 117, "magnetic_order": "none"}, "notes_on_the_results": {"notes": ["By Löwdin's projections, Sb's valence shell holds 1.48 s and 4.00 p electrons, of which the p orbital along the axis of Vzz holds 1.31 electrons, and the two across it 1.34 each on average. These counts move charge from anions to cations, so they compare only between sites with like neighbours, and to about 0.03 electron. In our tests an imbalance of under 0.2 electron followed the gradient poorly. In a few test crystals an s electron was worth about −19 mm/s of shift, and a p electron +1."]}, "run_times": {"this_property": ["r²SCAN+rVV10 single point with electric field gradients, 2 runs (10 atoms): 23 s (576 k-points) and 42 s (1,250 k-points) on 16 vCPUs (AMD EPYC).", "r²SCAN+rVV10 single point (10 atoms, 270 k-points): 12 s on 16 vCPUs (AMD EPYC).", "Together these used 21 vCPU-minutes."]}}